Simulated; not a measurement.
{"material": "Zr₂Ag on O-terminated diamond(001)", "family": "contacts to diamond", "design": {"semiconductor": "diamond", "face": "(001)", "contact": "Zr2Ag", "termination": "O"}, "name": "Zr₂Ag on O-terminated diamond(001)", "semiconductor": "diamond", "semiconductor_face": "(001)", "contact": "Zr2Ag", "contact_structure": "relaxed from COD 1509570", "contact_space_group": "I4/mmm", "spin": "none, so any magnetic order is left out", "terminating_element": "O", "segregated_element": null, "method": "Periodic cells of alternating semiconductor and contact, each with two interfaces and its own orientation of the contact, which takes the strain. The learned potential PET-MAD chose each cell's endings and arrangement. Our DFT code then relaxed all but the semiconductor's middle in r²SCAN (PAW, 480 eV). A barrier joins r²SCAN's Fermi level to the bulk's HSE06 band edges through the electrostatic potential in that middle, with spin–orbit coupling in the valence edge. It and the interface energy are means of the cell's two interfaces. The interface energy is against the bulk semiconductor and the strained contact, whose strain energy is the learned potential's, at the chemical potentials given, which are in the middle of any range that is left free, and against the pure element for any added atoms. That with no reservoir has each cell at the potentials that favour it least, of those that the two crystals allow. A relaxation has settled once its forces are under 0.12 eV/Å and the next step promises under 0.03 eV, or once they are under 0.35 eV/Å and two steps have gained under 0.03 eV.", "check_against_measurements": {"summary": "This method failed its comparison with measurements on such contacts. Against published hole barriers of 38 contacts on bare or terminated diamond, it was 0.62 eV off (root mean square), and 0.31 eV too high on average. The difference between two contacts or terminations was 0.66 eV off, which ties with the 0.67 eV of predicting none. Compounds and interface energies are unchecked. That comparison came before terminated faces were made to keep their order, and a rerun of most of those cases was no better. The calculated gap is 5.30 eV, against a measured 5.47 (as quoted by Baumann and Nemanich, Journal of Applied Physics 83, 2072, 1998). So these values are this method's, and aren't known to be a real contact's.", "properties": {}}, "notes": ["with one cell, the barrier is that of the arrangement found, and another search could give a different one", "the interface energy includes the added atoms' binding, against their own gas or crystal, so it can be negative", "every interface is clean and at 0 K; the search lets the outer 3 to 4 Å of each crystal mix, which for a reactive metal can take up most or all of the contact, as that may be only 11 Å thick", "the search is short and can miss the lowest arrangement, and the barriers have no image lowering or band bending", "the k-mesh is shifted to leave out the zone's centre, so states at a band's very edge aren't sampled; a negative barrier means that the Fermi level lies in the band, and its size is rough", "VASP supplied the band edges' small steps from the k-mesh to the true extrema, and the spin–orbit shift", "each face has one terminating atom for each of its outer atoms, and the search favoured arrangements that keep that layer on it under the contact"], "electron_barrier_eV": 3.44, "hole_barrier_eV": 1.86, "hse06_band_gap_eV": 5.3, "interface_energy_J_per_m2": -5.49, "interface_energy_with_no_reservoir_J_per_m2": -5.39, "values_are": "means over the cells", "cells_without_a_result": 0, "barrier_standard_error_eV": 0.52, "barrier_standard_error_is": "from the 0.52 eV by which such a contact's cells usually scatter", "chemical_potentials_against_the_elements_eV": {"C": 0.0, "Zr": -0.08, "Ag": -0.16}, "cells": [{"contact_face": "(001)", "contact_strains_percent": [-2.3, -2.3], "area_angstrom2": 50.7, "formula": "C144Ag10O16Zr28", "electron_barrier_eV": 3.44, "hole_barrier_eV": 1.86, "interface_energy_J_per_m2": -5.49, "rough_electron_barriers_at_the_semiconductors_upper_and_lower_faces_from_the_field_in_its_middle_eV": [3.75, 3.13], "k_mesh": [4, 4, 1], "largest_force_eV_per_angstrom": 0.317, "relaxation_settled": true, "thickest_mixed_layer_angstrom": 0.0, "contact_atoms": 38, "contact_atoms_over_3.6_angstrom_from_the_semiconductors": 29, "structure_from_the_learned_potential": {"lattice_angstrom": [[5.035, 5.035, 0.0], [-5.035, 5.035, 0.0], [-2.059, 2.598, 35.258]], "species": ["Zr", "Zr", "Zr", "Zr", "Zr", "Zr", "Zr", "Zr", "O", "O", "O", "O", "O", "O", "O", "O", "C", "C", "C", "C", "C", "C", "C", "C", "C", "C", "C", "C", "C", "C", "C", "C", "C", "C", "C", "C", "C", "C", "C", "C", "C", "C", "C", "C", "C", "C", "C", "C", "C", "C", "C", "C", "C", "C", "C", "C", "C", "C", "C", "C", "C", "C", "C", "C", "C", "C", "C", "C", "C", "C", "C", "C", "C", "C", "C", "C", "C", "C", "C", "C", "C", "C", "C", "C", "C", "C", "C", "C", "C", "C", "C", "C", "C", "C", "C", "C", "C", "C", "C", "C", "C", "C", "C", "C", "C", "C", "C", "C", "C", "C", "C", "C", "C", "C", "C", "C", "C", "C", "C", "C", "C", "C", "C", "C", "C", "C", "C", "C", "C", "C", "C", "C", "C", "C", "C", "C", "C", "C", "C", "C", "C", "C", "C", "C", "C", "C", "C", "C", "C", "C", "C", "C", "C", "C", "C", "C", "C", "C", "C", "C", "O", "O", "O", "O", "O", "O", "O", "O", "Zr", "Zr", "Zr", "Zr", "Zr", "Zr", "Zr", "Zr", "Zr", "Zr", "Ag", "Ag", "Ag", "Ag", "Ag", "Zr", "Zr", "Zr", "Zr", "Zr", "Zr", "Zr", "Zr", "Zr", "Zr", "Ag", "Ag", "Ag", "Ag", "Ag"], "cartesian_positions_angstrom": [[-0.44, 9.055, -12.105], [-2.1, 3.517, -12.104], [1.022, 2.044, -12.072], [1.507, 5.496, -12.077], [3.775, 6.3, -9.737], [-1.254, 6.299, -9.662], [-3.77, 3.783, -9.362], [1.26, 3.78, -9.364], [-2.447, 7.535, -8.396], [-0.039, 7.52, -8.387], [-0.068, 5.053, -8.393], [-2.473, 5.077, -8.384], [-2.482, 2.499, -8.372], [-0.034, 2.501, -8.371], [2.556, 5.05, -8.37], [5.002, 5.052, -8.373], [-0.436, 7.556, -7.049], [-2.068, 7.558, -7.053], [-0.448, 5.039, -7.05], [-2.079, 5.046, -7.045], [-0.441, 2.518, -7.047], [-2.074, 2.515, -7.048], [2.967, 5.034, -7.047], [4.601, 5.04, -7.047], [2.595, 3.776, -6.241], [-0.07, 8.815, -6.242], [-0.088, 3.779, -6.242], [-2.432, 3.779, -6.244], [-2.44, 6.304, -6.24], [-0.078, 6.299, -6.241], [-0.084, 1.262, -6.233], [2.607, 6.292, -6.234], [1.253, 3.777, -5.419], [1.268, 8.814, -5.42], [1.258, 1.263, -5.422], [1.264, 6.293, -5.422], [-1.256, 8.809, -5.267], [-1.26, 3.782, -5.254], [-1.259, 6.301, -5.266], [3.779, 6.292, -5.255], [-3.777, 5.041, -4.496], [1.259, 5.038, -4.495], [1.258, 2.518, -4.494], [1.259, 7.555, -4.496], [-1.259, 5.047, -4.407], [-1.258, 7.554, -4.406], [3.777, 5.03, -4.407], [-1.259, 2.516, -4.405], [0.0, 0.0, -3.561], [0.0, 2.518, -3.561], [-2.518, 2.518, -3.561], [-2.518, 5.036, -3.561], [2.518, 2.518, -3.561], [2.518, 5.036, -3.561], [0.0, 5.036, -3.561], [0.0, 7.553, -3.561], [0.0, 1.259, -2.67], [0.0, 3.777, -2.67], [-2.518, 3.777, -2.67], [-2.518, 6.294, -2.67], [2.518, 3.777, -2.67], [2.518, 6.294, -2.67], [0.0, 6.294, -2.67], [0.0, 8.812, -2.67], [-3.777, 3.777, -1.78], [1.259, 1.259, -1.78], [-1.259, 1.259, -1.78], [-1.259, 3.777, -1.78], [-1.259, 6.294, -1.78], [3.777, 3.777, -1.78], [1.259, 3.777, -1.78], [1.259, 6.294, -1.78], [-3.777, 5.036, -0.89], [1.259, 2.518, -0.89], [-1.259, 2.518, -0.89], [-1.259, 5.036, -0.89], [-1.259, 7.553, -0.89], [3.777, 5.036, -0.89], [1.259, 5.036, -0.89], [1.259, 7.553, -0.89], [-2.518, 2.518, 0.0], [-2.518, 5.036, 0.0], [0.0, 0.0, 0.0], [0.0, 2.518, 0.0], [0.0, 5.036, 0.0], [0.0, 7.553, 0.0], [2.518, 2.518, 0.0], [2.518, 5.036, 0.0], [-2.518, 3.777, 0.89], [-2.518, 6.294, 0.89], [0.0, 1.259, 0.89], [0.0, 3.777, 0.89], [0.0, 6.294, 0.89], [0.0, 8.812, 0.89], [2.518, 3.777, 0.89], [2.518, 6.294, 0.89], [-1.259, 1.259, 1.78], [-1.259, 3.777, 1.78], [-3.777, 3.777, 1.78], [1.259, 1.259, 1.78], [1.259, 3.777, 1.78], [1.259, 6.294, 1.78], [-1.259, 6.294, 1.78], [3.777, 3.777, 1.78], [-1.259, 2.518, 2.67], [-1.259, 5.036, 2.67], [-3.777, 5.036, 2.67], [1.259, 2.518, 2.67], [1.259, 5.036, 2.67], [1.259, 7.553, 2.67], [-1.259, 7.553, 2.67], [3.777, 5.036, 2.67], [0.0, 0.0, 3.561], [0.0, 2.518, 3.561], [-2.518, 2.518, 3.561], [-2.518, 5.036, 3.561], [2.518, 2.518, 3.561], [2.518, 5.036, 3.561], [0.0, 5.036, 3.561], [0.0, 7.553, 3.561], [-2.522, 6.295, 4.453], [2.513, 6.294, 4.447], [2.504, 3.778, 4.451], [-2.527, 3.78, 4.451], [0.009, 8.808, 4.445], [0.0, 3.775, 4.451], [0.006, 1.261, 4.451], [0.007, 6.292, 4.454], [3.777, 3.772, 5.288], [3.777, 6.297, 5.297], [-1.26, 6.296, 5.303], [-1.262, 3.784, 5.302], [-3.783, 3.784, 5.384], [-3.77, 6.3, 5.386], [1.264, 6.298, 5.38], [1.246, 3.773, 5.383], [3.772, 5.029, 6.138], [-1.266, 2.53, 6.15], [-1.257, 7.554, 6.159], [-1.25, 5.039, 6.164], [-3.78, 5.045, 6.314], [1.254, 7.559, 6.306], [1.247, 5.029, 6.305], [1.251, 2.52, 6.32], [4.945, 5.06, 7.116], [-0.093, 2.524, 7.136], [2.594, 5.009, 7.102], [-2.448, 2.516, 7.115], [-0.074, 7.564, 7.133], [-0.085, 5.051, 7.152], [-2.437, 7.544, 7.14], [-2.434, 5.025, 7.138], [2.872, 6.26, 7.867], [-0.367, 8.854, 7.904], [-0.533, 1.288, 7.95], [-0.386, 3.791, 7.942], [3.038, 3.754, 7.964], [-2.04, 3.746, 7.98], [-2.129, 6.274, 7.936], [-0.478, 6.328, 7.985], [2.26, 6.17, 9.089], [0.233, 8.972, 9.163], [-0.344, 1.431, 9.311], [0.143, 3.868, 9.236], [2.84, 3.633, 9.324], [-2.65, 6.167, 9.228], [-0.192, 6.394, 9.336], [-2.326, 3.644, 9.347], [-4.16, 5.557, 10.583], [-1.201, 4.979, 10.607], [-0.532, 7.908, 10.762], [2.971, 6.993, 10.708], [1.553, 3.859, 10.81], [-0.298, 2.843, 13.058], [3.757, 4.874, 12.998], [1.715, 8.884, 13.071], [-2.35, 6.838, 13.049], [0.706, 5.905, 13.051], [2.743, 6.863, 15.023], [1.714, 3.869, 14.982], [0.695, 0.824, 15.078], [-0.338, 7.891, 15.021], [-1.293, 4.87, 15.068], [3.702, 4.86, 17.069], [-2.317, 6.902, 17.057], [1.709, 8.873, 17.015], [0.713, 5.859, 17.058], [-0.282, 2.849, 17.065], [2.705, 6.906, 19.188], [1.712, 3.851, 19.245], [0.727, 0.795, 19.173], [-0.27, 7.891, 19.186], [-1.34, 4.85, 19.168], [1.723, 8.892, 21.455], [0.635, 5.93, 21.174], [-0.362, 2.787, 21.157], [3.796, 4.918, 21.157], [-2.245, 6.804, 21.182]]}, "structure_relaxed_in_r2scan": {"lattice_angstrom": [[5.035, 5.035, 0.0], [-5.035, 5.035, 0.0], [-2.05, 2.622, 35.353]], "species": ["Zr", "Zr", "Zr", "Zr", "Zr", "Zr", "Zr", "Zr", "O", "O", "O", "O", "O", "O", "O", "O", "C", "C", "C", "C", "C", "C", "C", "C", "C", "C", "C", "C", "C", "C", "C", "C", "C", "C", "C", "C", "C", "C", "C", "C", "C", "C", "C", "C", "C", "C", "C", "C", "C", "C", "C", "C", "C", "C", "C", "C", "C", "C", "C", "C", "C", "C", "C", "C", "C", "C", "C", "C", "C", "C", "C", "C", "C", "C", "C", "C", "C", "C", "C", "C", "C", "C", "C", "C", "C", "C", "C", "C", "C", "C", "C", "C", "C", "C", "C", "C", "C", "C", "C", "C", "C", "C", "C", "C", "C", "C", "C", "C", "C", "C", "C", "C", "C", "C", "C", "C", "C", "C", "C", "C", "C", "C", "C", "C", "C", "C", "C", "C", "C", "C", "C", "C", "C", "C", "C", "C", "C", "C", "C", "C", "C", "C", "C", "C", "C", "C", "C", "C", "C", "C", "C", "C", "C", "C", "C", "C", "C", "C", "C", "C", "O", "O", "O", "O", "O", "O", "O", "O", "Zr", "Zr", "Zr", "Zr", "Zr", "Zr", "Zr", "Zr", "Zr", "Zr", "Ag", "Ag", "Ag", "Ag", "Ag", "Zr", "Zr", "Zr", "Zr", "Zr", "Zr", "Zr", "Zr", "Zr", "Zr", "Ag", "Ag", "Ag", "Ag", "Ag"], "cartesian_positions_angstrom": [[-0.523, 8.881, -12.07], [-2.006, 3.696, -12.072], [1.176, 1.941, -12.021], [1.338, 5.6, -12.023], [3.777, 6.287, -9.671], [-1.26, 6.286, -9.698], [-3.778, 3.769, -9.388], [1.26, 3.77, -9.402], [-2.466, 7.537, -8.391], [-0.04, 7.525, -8.388], [-0.052, 5.035, -8.389], [-2.477, 5.044, -8.387], [-2.48, 2.488, -8.383], [-0.05, 2.497, -8.383], [2.57, 5.04, -8.38], [4.995, 5.049, -8.382], [-0.44, 7.545, -7.064], [-2.077, 7.548, -7.067], [-0.44, 5.025, -7.064], [-2.079, 5.027, -7.062], [-0.442, 2.515, -7.06], [-2.082, 2.512, -7.06], [2.96, 5.028, -7.055], [4.598, 5.028, -7.058], [2.599, 3.767, -6.248], [-0.076, 8.803, -6.249], [-0.076, 3.77, -6.247], [-2.448, 3.769, -6.247], [-2.438, 6.288, -6.246], [-0.076, 6.287, -6.245], [-0.078, 1.254, -6.244], [2.594, 6.29, -6.242], [1.262, 3.77, -5.43], [1.254, 8.809, -5.423], [1.26, 1.257, -5.431], [1.26, 6.283, -5.426], [-1.256, 8.809, -5.264], [-1.261, 3.772, -5.27], [-1.257, 6.29, -5.266], [3.776, 6.292, -5.264], [-3.777, 5.035, -4.499], [1.259, 5.025, -4.5], [1.259, 2.513, -4.499], [1.259, 7.545, -4.501], [-1.258, 5.031, -4.413], [-1.259, 7.549, -4.411], [3.776, 5.034, -4.411], [-1.259, 2.516, -4.411], [0.0, 0.0, -3.561], [0.0, 2.518, -3.561], [-2.518, 2.518, -3.561], [-2.518, 5.036, -3.561], [2.518, 2.518, -3.561], [2.518, 5.036, -3.561], [0.0, 5.036, -3.561], [0.0, 7.553, -3.561], [0.0, 1.259, -2.67], [0.0, 3.777, -2.67], [-2.518, 3.777, -2.67], [-2.518, 6.294, -2.67], [2.518, 3.777, -2.67], [2.518, 6.294, -2.67], [0.0, 6.294, -2.67], [0.0, 8.812, -2.67], [-3.777, 3.777, -1.78], [1.259, 1.259, -1.78], [-1.259, 1.259, -1.78], [-1.259, 3.777, -1.78], [-1.259, 6.294, -1.78], [3.777, 3.777, -1.78], [1.259, 3.777, -1.78], [1.259, 6.294, -1.78], [-3.777, 5.036, -0.89], [1.259, 2.518, -0.89], [-1.259, 2.518, -0.89], [-1.259, 5.036, -0.89], [-1.259, 7.553, -0.89], [3.777, 5.036, -0.89], [1.259, 5.036, -0.89], [1.259, 7.553, -0.89], [-2.518, 2.518, 0.0], [-2.518, 5.036, 0.0], [0.0, 0.0, 0.0], [0.0, 2.518, 0.0], [0.0, 5.036, 0.0], [0.0, 7.553, 0.0], [2.518, 2.518, 0.0], [2.518, 5.036, 0.0], [-2.518, 3.777, 0.89], [-2.518, 6.294, 0.89], [0.0, 1.259, 0.89], [0.0, 3.777, 0.89], [0.0, 6.294, 0.89], [0.0, 8.812, 0.89], [2.518, 3.777, 0.89], [2.518, 6.294, 0.89], [-1.259, 1.259, 1.78], [-1.259, 3.777, 1.78], [-3.777, 3.777, 1.78], [1.259, 1.259, 1.78], [1.259, 3.777, 1.78], [1.259, 6.294, 1.78], [-1.259, 6.294, 1.78], [3.777, 3.777, 1.78], [-1.259, 2.518, 2.67], [-1.259, 5.036, 2.67], [-3.777, 5.036, 2.67], [1.259, 2.518, 2.67], [1.259, 5.036, 2.67], [1.259, 7.553, 2.67], [-1.259, 7.553, 2.67], [3.777, 5.036, 2.67], [0.0, 0.0, 3.561], [0.0, 2.518, 3.561], [-2.518, 2.518, 3.561], [-2.518, 5.036, 3.561], [2.518, 2.518, 3.561], [2.518, 5.036, 3.561], [0.0, 5.036, 3.561], [0.0, 7.553, 3.561], [-2.519, 6.296, 4.449], [2.511, 6.295, 4.454], [2.511, 3.775, 4.446], [-2.527, 3.777, 4.454], [0.004, 8.809, 4.446], [0.008, 3.776, 4.45], [0.013, 1.26, 4.456], [0.006, 6.291, 4.455], [3.777, 3.773, 5.292], [3.779, 6.3, 5.299], [-1.259, 6.294, 5.31], [-1.256, 3.785, 5.297], [-3.788, 3.774, 5.388], [-3.76, 6.292, 5.396], [1.258, 6.293, 5.394], [1.256, 3.771, 5.387], [3.779, 5.031, 6.135], [-1.26, 2.532, 6.15], [-1.255, 7.552, 6.161], [-1.26, 5.034, 6.167], [-3.778, 5.034, 6.322], [1.26, 7.554, 6.319], [1.262, 5.023, 6.319], [1.262, 2.518, 6.325], [4.953, 5.058, 7.122], [-0.079, 2.527, 7.14], [2.604, 5.005, 7.112], [-2.446, 2.514, 7.124], [-0.068, 7.56, 7.145], [-0.077, 5.054, 7.15], [-2.436, 7.542, 7.146], [-2.443, 5.012, 7.15], [2.869, 6.257, 7.887], [-0.362, 8.856, 7.917], [-0.537, 1.29, 7.953], [-0.385, 3.796, 7.952], [3.046, 3.744, 7.966], [-2.037, 3.734, 7.995], [-2.135, 6.263, 7.951], [-0.479, 6.324, 8.001], [2.244, 6.128, 9.097], [0.218, 9.001, 9.17], [-0.36, 1.456, 9.308], [0.128, 3.894, 9.242], [2.834, 3.598, 9.31], [-2.668, 6.167, 9.234], [-0.211, 6.414, 9.35], [-2.322, 3.64, 9.348], [-4.196, 5.694, 10.658], [-1.233, 4.986, 10.612], [-0.491, 7.952, 10.771], [2.924, 7.012, 10.727], [1.603, 3.986, 10.789], [-0.265, 2.886, 13.047], [3.743, 4.92, 13.016], [1.727, 8.919, 13.054], [-2.34, 6.908, 13.049], [0.72, 5.958, 13.051], [2.754, 6.907, 15.053], [1.728, 3.91, 15.038], [0.7, 0.864, 15.066], [-0.312, 7.927, 15.052], [-1.283, 4.908, 15.046], [3.722, 4.896, 17.1], [-2.306, 6.922, 17.093], [1.726, 8.918, 17.065], [0.715, 5.893, 17.094], [-0.277, 2.883, 17.098], [2.71, 6.934, 19.222], [1.719, 3.886, 19.318], [0.738, 0.833, 19.216], [-0.265, 7.928, 19.217], [-1.328, 4.878, 19.217], [1.727, 8.912, 21.593], [0.618, 5.98, 21.226], [-0.38, 2.792, 21.209], [3.829, 4.963, 21.21], [-2.219, 6.824, 21.222]]}}], "notes_on_the_results": {"notes": ["the search could add or remove atoms at the chemical potentials given, as if from a reservoir, and the interface energy includes what that gained; had the two crystals been their only source, with pure elements left over, the same cells would give −5.39 J/m², or less if those elements reacted in turn"]}, "run_times": ["structure search with the learned potential PET-MAD, 2 runs (198 to 238 atoms): 1,398 to 1,659 s each on 16 vCPUs (AMD EPYC).", "r²SCAN relaxation in our DFT code (198 atoms): 149 s on 16 vCPUs (AMD EPYC).", "r²SCAN single point in our DFT code (198 atoms): 609 s on 16 vCPUs (AMD EPYC)."]}